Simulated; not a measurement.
{"formula": "C8H12N12", "space_group": "P2_1/c", "property": "relaxed structure and formation energy", "method": {"name": "r²SCAN+rVV10", "program": "dft", "known_error": "On molecular and organic crystals with hydrogen in our tests, none with a Hubbard U, it put 14 formation energies 0.1 eV per atom below their measured enthalpies, and made volumes 5% too small, on average. Its competing phases and elements may have used any of our builds. Put on one zero, their energies agreed within 0.13 meV per atom in nine of ten, but about one magnetic run in fifty ended in another state."}, "notes": ["The hull is built from a list of measured and predicted phases of these elements, in the same method. Most of those were relaxed by a learned potential and then loosely by DFT, which in a few left the potential's cell as it was.", "The formation energy leaves out zero-point energy, which matters with so much hydrogen.", "The cohesive energy is relative to free atoms, and not to free molecules.", "An organic compound can lie far above the hull and still keep, since its bonds change only over high barriers.", "The groups are judged by their atoms' distances, and leave out bonds to metals.", "A label such as C1 counts that element's sites, in the structure's order.", "The formation energy is relative to graphite, H₂ molecules and N₂ molecules.", "Our list of phases has no other structure of this formula, so none was compared.", "In a crystal of molecules, the gap in r²SCAN+rVV10 was typically 35 to 45% narrower than by G₀W₀ in our tests."], "structure": {"cell": {"a": 8.57, "b": 7.904, "c": 9.912, "beta": 115.56}, "sites": [["C", "4e", 0.0546, 0.1762, 0.428], ["C", "4e", 0.3, 0.6172, 0.7449], ["C", "4e", 0.3235, 0.7312, 0.8718], ["C", "4e", 0.4514, 0.5282, 0.7438], ["H", "4e", 0.2402, 0.6903, 0.9237], ["H", "4e", 0.2849, 0.6396, 0.3322], ["H", "4e", 0.4127, 0.0544, 0.1468], ["H", "4e", 0.4576, 0.7316, 0.955], ["H", "4e", 0.4535, 0.1201, 0.7573], ["H", "4e", 0.5163, 0.0438, 0.3474], ["N", "4e", 0.0137, 0.6725, 0.6335], ["N", "4e", 0.0352, 0.5716, 0.0208], ["N", "4e", 0.0944, 0.0964, 0.8231], ["N", "4e", 0.1546, 0.5883, 0.6314], ["N", "4e", 0.2061, 0.1596, 0.4217], ["N", "4e", 0.226, 0.2001, 0.8568]], "relaxed_in": "r²SCAN+rVV10", "before_relaxation": {"source": "a measured one from the Crystallography Open Database", "space_group": "P2_1/c", "cell": {"a": 8.661, "b": 8.102, "c": 10.043, "beta": 115}, "sites": [["C", "4e", 0.0561, 0.1724, 0.4276], ["C", "4e", 0.2924, 0.6243, 0.742], ["C", "4e", 0.3154, 0.734, 0.8685], ["C", "4e", 0.4434, 0.5356, 0.7421], ["H", "4e", 0.2471, 0.6922, 0.9179], ["H", "4e", 0.2784, 0.6539, 0.3326], ["H", "4e", 0.4079, 0.0334, 0.154], ["H", "4e", 0.4359, 0.7357, 0.938], ["H", "4e", 0.4719, 0.1161, 0.7574], ["H", "4e", 0.4935, 0.0341, 0.3298], ["N", "4e", 0.0102, 0.6805, 0.6316], ["N", "4e", 0.0362, 0.5689, 0.0213], ["N", "4e", 0.0981, 0.1051, 0.8257], ["N", "4e", 0.152, 0.5963, 0.6293], ["N", "4e", 0.2048, 0.1536, 0.4214], ["N", "4e", 0.227, 0.2075, 0.8576]]}}, "values": {"formation_energy_eV_per_atom": 0.179, "energy_above_hull_meV_per_atom": 395, "cohesive_energy_eV_per_atom": 4.42, "band_gap_eV": 2.16, "gap_is_direct": true, "least_direct_gap_eV": 2.16, "density_g_per_cm3": 1.51, "volume_Å3_per_atom": 9.46, "magnetic_order": "none", "covalent_groups_of_non_metals_per_formula_unit": {"C8H12N12": 1}, "dimensions_of_bonding": 0, "is_polar": false, "nearest_neighbours_Å": {"C–H": 1.09, "N–N": 1.26, "C–N": 1.29}, "neighbours": {"C1": "3 N (1 at 1.33, 1 at 1.35 and 1 at 1.37 Å)", "C2": "1 N at 1.29 Å and 2 C at 1.48 and 1.49 Å", "C3 and C4": "3 H at 1.09 to 1.10 Å and 1 C at 1.48 to 1.49 Å", "H1, H2, H3, H4, H5 and H6": "1 C at 1.09 to 1.10 Å", "N1": "2 N at 1.32 and 1.39 Å and 1 C at 1.35 Å", "N2, N4 and N5": "1 N at 1.26 to 1.39 Å and 1 C at 1.29 to 1.37 Å (N–N–C 106 to 115°)", "N3 and N6": "2 N at 1.32 to 1.33 Å (106 to 112° apart)"}, "lowest_mixture_of_other_formulas": [{"formula": "C3H6N6", "space_group": "P2_1/c", "share_of_atoms": 0.938, "formation_energy_eV_per_atom": -0.23}, {"formula": "C", "share_of_atoms": 0.062}], "energy_above_that_mixture_meV_per_atom": 395}, "measured": ["Measured at 153 K: a = 8.661 Å, b = 8.102 Å, c = 10.043 Å and β = 115.00° (Li et al., New Journal of Chemistry, 2012; COD 7052927). The relaxed volume is 5.2% smaller. In the measured cell, the relaxed fractional coordinates put every atom but H within 0.09 Å of its measured place, and every H within 0.22 Å. A measured place of H is often rough, above all where it was found with X-rays, which hardly see H and put it too near the atom that it is bonded to."], "notes_on_the_results": {"notes": ["DFT reaches this structure both by itself and after a learned potential has taken the relaxation's first steps. No distortion of lower symmetry was looked for, except any that an order of spins or orbitals brings, so the crystal may be unstable against one.", "Its volume ends 5% smaller than in the measured structure from which it began. The calculation leaves out thermal and zero-point expansion.", "The strongest bonds, judged by their lengths, form separate C₈H₁₂N₁₂ groups, and the shortest contact between those is H–H at 2.39 Å. Between atoms other than H it is N–N at 3.10 Å.", "No moments survive from a start with parallel spins.", "The band gap is direct, at Γ. The valence bands are as high at a point near k = (0, 0.33, 0), to within 0.01 eV. The conduction bands are as low at the zone-boundary point k = (0.5, 0, 0), to within 0.01 eV. Here k is in the reciprocal axes of the conventional cell."]}, "run_times": {"relaxation_and_ground_state": ["The learned potential PET-MAD, first guess at the structure, which DFT may not use (64 atoms): 29 s on 4 vCPUs (AMD EPYC).", "r²SCAN+rVV10 single point, 2 runs (64 atoms, 16 k-points, spin-polarised): 13 s each on 16 vCPUs (AMD EPYC).", "r²SCAN+rVV10 relaxation, 4 runs (64 atoms): from 12 s (18 k-points, 7 steps) to 49 s (12 k-points, 12 steps) on 16 vCPUs, summing to 1.9 min.", "r²SCAN+rVV10 single point with band energies, 2 runs (64 atoms, 16 k-points): 12 s (bands at 20 k-points) and 18 s (bands at 56 k-points) on 16 vCPUs.", "Together these used 47 vCPU-minutes."]}}